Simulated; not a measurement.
{"formula": "C7H8O2S", "space_group": "P-1", "property": "electric field gradients and quadrupole couplings", "method": {"name": "r²SCAN+rVV10", "program": "dft", "known_error": "In our tests on 74 crystals, 83 quadrupole couplings of various elements lay typically 10% from the measured ones, and within 25% four times in five, though small ones can be far off."}, "notes": ["The gradients are for atoms at rest. Vzz is the tensor's principal value of largest size. A coupling is the size of eQVzz/h, for the isotope's tabulated quadrupole moment Q (Stone, IAEA, INDC(NDS)-0833, 2021). A site's number counts its element's sites in the structure's order.", "Our tests had no ²H. Where water or a CH₃, NH₃ or NH₄ group turns, a measured coupling is an average, and can be far smaller.", "The remaining notes are on the crystal's structure and ground state.", "In a crystal of molecules, the gap in r²SCAN+rVV10 was typically 35 to 45% narrower than by G₀W₀ in our tests."], "structure": {"cell": {"a": 7.462, "b": 7.532, "c": 7.836, "alpha": 61.42, "beta": 63.9, "gamma": 89.05}, "sites": [["C", "2i", 0.0115, 0.2708, 0.0064], ["C", "2i", 0.0465, 0.7486, 0.1383], ["C", "2i", 0.0488, 0.7695, 0.427], ["C", "2i", 0.0682, 0.2403, 0.6717], ["C", "2i", 0.2353, 0.3063, 0.9406], ["C", "2i", 0.2481, 0.765, 0.3121], ["C", "2i", 0.3656, 0.2109, 0.412], ["H", "2i", -0.0078, 0.7753, 0.5766], ["H", "2i", 0.257, 0.3544, 0.0422], ["H", "2i", 0.2837, 0.1616, 0.9674], ["H", "2i", 0.2842, 0.0663, 0.4508], ["H", "2i", 0.3304, 0.4242, 0.764], ["H", "2i", 0.37, 0.3443, 0.2655], ["H", "2i", 0.3688, 0.7683, 0.3523], ["H", "2i", 0.522, 0.2049, 0.3809], ["O", "2i", 0.1199, 0.7401, 0.8213], ["O", "2i", 0.267, 0.2372, 0.5993], ["S", "2i", 0.2981, 0.7534, 0.0839]], "relaxed_in": "r²SCAN+rVV10", "starting_structure": "a measured one from the Crystallography Open Database"}, "values": {"sites": {"C1": {"Vzz_1e21_V_per_m2": 4.53, "asymmetry": 0.19}, "C2": {"Vzz_1e21_V_per_m2": 2.09, "asymmetry": 0.2}, "C3": {"Vzz_1e21_V_per_m2": 1.73, "asymmetry": 0.54}, "C4": {"Vzz_1e21_V_per_m2": -3.03, "asymmetry": 0.06}, "C5": {"Vzz_1e21_V_per_m2": 0.69, "asymmetry": 0.67}, "C6": {"Vzz_1e21_V_per_m2": -2.51, "asymmetry": 0.34}, "C7": {"Vzz_1e21_V_per_m2": 5.02, "asymmetry": 0.11}, "H1": {"Vzz_1e21_V_per_m2": 2.87, "asymmetry": 0.07, "isotope": "2H", "quadrupole_coupling_size_MHz": 0.198, "highest_NQR_line_MHz": 0.152}, "H2": {"Vzz_1e21_V_per_m2": 2.86, "asymmetry": 0.03, "isotope": "2H", "quadrupole_coupling_size_MHz": 0.198, "highest_NQR_line_MHz": 0.15}, "H3": {"Vzz_1e21_V_per_m2": 2.76, "asymmetry": 0.03, "isotope": "2H", "quadrupole_coupling_size_MHz": 0.191, "highest_NQR_line_MHz": 0.145}, "H4": {"Vzz_1e21_V_per_m2": 2.7, "asymmetry": 0.09, "isotope": "2H", "quadrupole_coupling_size_MHz": 0.186, "highest_NQR_line_MHz": 0.144}, "H5": {"Vzz_1e21_V_per_m2": 2.82, "asymmetry": 0.04, "isotope": "2H", "quadrupole_coupling_size_MHz": 0.195, "highest_NQR_line_MHz": 0.148}, "H6": {"Vzz_1e21_V_per_m2": 2.7, "asymmetry": 0.08, "isotope": "2H", "quadrupole_coupling_size_MHz": 0.187, "highest_NQR_line_MHz": 0.144}, "H7": {"Vzz_1e21_V_per_m2": 2.92, "asymmetry": 0.07, "isotope": "2H", "quadrupole_coupling_size_MHz": 0.202, "highest_NQR_line_MHz": 0.155}, "H8": {"Vzz_1e21_V_per_m2": 2.67, "asymmetry": 0.1, "isotope": "2H", "quadrupole_coupling_size_MHz": 0.184, "highest_NQR_line_MHz": 0.143}, "O1": {"Vzz_1e21_V_per_m2": -16.6, "asymmetry": 0.03, "Vzz_axis": "at 90° to its shortest bond (to C)", "isotope": "17O", "quadrupole_coupling_size_MHz": 10.3, "highest_NQR_line_MHz": 3.08}, "O2": {"Vzz_1e21_V_per_m2": 17.1, "asymmetry": 0.61, "Vzz_axis": "at 31° to its shortest bond (to C)", "isotope": "17O", "quadrupole_coupling_size_MHz": 10.6, "highest_NQR_line_MHz": 2.98}, "S": {"Vzz_1e21_V_per_m2": 16.2, "asymmetry": 0.58, "isotope": "33S", "quadrupole_coupling_size_MHz": 27.2, "highest_NQR_line_MHz": 14.4}}}, "ground_state": {"method": "r²SCAN+rVV10", "program": "dft", "energy_above_hull_meV_per_atom": 213, "magnetic_order": "none"}, "notes_on_the_results": {"notes": ["By Löwdin's projections, O1's p orbital along the axis of Vzz holds 1.85 electrons, and the two across it 1.46 each on average; O2's p orbital along the axis of Vzz holds 1.26 electrons, and the two across it 1.72 each on average. These counts move charge from anions to cations, so they compare only between sites with like neighbours, and to about 0.03 electron. In our tests such counts followed large changes of a gradient, but not always those of about 10%.", "The remaining notes are on the crystal's structure and ground state.", "Its volume ends 9% smaller than in the measured structure from which it began. The calculation leaves out thermal and zero-point expansion."]}, "run_times": {"this_property": ["r²SCAN+rVV10 single point with electric field gradients (36 atoms, 120 k-points): 12 s on 16 vCPUs (AMD EPYC).", "r²SCAN+rVV10 single point (36 atoms, 120 k-points): 20 s on 16 vCPUs (AMD EPYC).", "Together these used 8.5 vCPU-minutes."]}}